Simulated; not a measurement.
{"formula": "Ba2LaMoO6", "space_group": "C2/m", "property": "surface energy and band edges", "of": {"face": "(1 1 -1)", "terminations": ["O, with Ba at 0.13 Å beneath it as cut", "O, with LaMoO2 at 0.30 Å beneath it as cut"]}, "method": {"name": "r²SCAN+U (U = 2.7 eV on Mo) on a slab, with HSE06 for the band edges that are marked so", "program": "dft", "known_error": "Magnets with a gap are untested, and on ten faces of other crystals ionisation energies were on average 0.8 eV too low in r²SCAN and 0.4 eV off in HSE06, and up to 1.7 and 1.1 too low. No slab in those tests had a U."}, "notes": ["The slab was started in the crystal's magnetic order, and no other was tried at the face.", "The band edges are the crystal's own, and leave out the face's states in the gap, which either side may hold.", "The moments are sizes, for each element's outermost atoms, however deep those lie. Each is within a sphere whose radius is about 0.4 of its atom's shortest bond, so a change in that bond at the face changes the value by that alone.", "The cut breaks 19.0 Ba–O (2.74 to 3.36 Å), 2.7 La–O (2.36 Å) and 2.7 Mo–O (2.03 Å) bonds per nm², besides 2.7 Ba–O (3.45 Å) contacts, for the two new faces together.", "The slab's two sides differ, so its energy and stress are their means, and any pair of numbers is in the order of the terminations.", "The slab is bare and stoichiometric. A learned potential (PET-OMat) chose its cut and starting positions, from which r²SCAN+U relaxed it, with its middle held. A reconstruction may have been missed.", "The remaining notes are on the crystal's structure and ground state.", "The gap in r²SCAN+U may be too narrow, but a U on Mo or W can also open a gap in a crystal that is really a metal.", "r²SCAN+U can choose the wrong magnetic order, or give one to a crystal that really has none.", "A U can give moments to a compound with one d electron that really has none, as it does the metal SrVO₃, and VO₂, whose ions really pair."], "caution": "Some of these results are doubtful; see the notes after them.", "structure": {"cell": {"a": 10.435, "b": 6.107, "c": 6.168, "beta": 125.54}, "sites": [["Ba", "4i", 0.2471, 0, 0.7376], ["La", "2a", 0, 0, 0], ["Mo", "2d", 0, 0.5, 0.5], ["O", "4i", 0.2807, 0, 0.2126], ["O", "8j", 0.0385, 0.2666, 0.3105]], "relaxed_in": "r²SCAN+U (U = 2.7 eV on Mo)", "starting_structure": "a calculated one, made by putting other elements into a structure from the Materials Project or the Crystallography Open Database and relaxing it with the learned potential PET-OMat", "slab": {"atoms": 60, "thickness_A": 26.0, "surface_cell": {"a": 6.05, "b": 6.1, "gamma": 88.7}}}, "values": {"mean_surface_energy_J_per_m2": 0.8, "ionisation_energy_eV": [2.5, 3.88], "electron_affinity_eV": [1.41, 2.8], "ionisation_energy_hse06_eV": [2.52, 3.93], "electron_affinity_hse06_eV": [1.12, 2.53], "filled_surface_states_above_valence_top_eV": 0.26, "mean_tensile_surface_stress_averaged_over_directions_N_per_m": 0.6, "outer_atoms_move_out_from_slab_middle_A": [{"O": -0.06}, {"O": 0.25}], "moment_within_spheres_of_topmost_atoms_μB": [{"Mo": 0.51}, {"Mo": 0.46}], "their_moment_within_spheres_in_the_crystal_μB": [{"Mo": 0.52}, {"Mo": 0.52}]}, "ground_state": {"method": "r²SCAN+U", "program": "dft", "energy_above_hull_meV_per_atom": 16, "magnetic_order": "antiferromagnetic"}, "notes_on_the_results": {"notes": ["In HSE06 the crystal and the slab may have their open shells in different states, so its band edges are less sure.", "In the slab's middle, the orbitals that have a U started from the crystal's own filling. Near its faces they went on from a thinner slab's, which had started from that too. The free atoms were slightly shaken. Some or all of the outer Mo ions ended in another filling than the crystal's. The outer ions' other fillings weren't searched, and one may lie lower."]}, "run_times": {"this_property": ["The learned potential PET-OMat, first guess at the structure, which DFT may not use (20 atoms): 9 s on 4 vCPUs (Intel Xeon).", "The learned potential PET-OMat, screening and relaxations of candidate slabs, 3 runs (at most 96 atoms): from 1.9 min (1 face) to 10 min (12 faces) on 16 vCPUs (AMD EPYC), summing to 14 min.", "r²SCAN+U relaxation in a fixed cell, 10 runs (spin-polarised): from 36 s (20 atoms, 48 k-points, 6 steps) to 5.3 min (60 atoms, 9 k-points, cell with vacuum, 10 steps) on 16 vCPUs, summing to 20 min.", "r²SCAN+U single point, 17 runs (spin-polarised): from 6 s (20 atoms, 48 k-points) to 14 min (80 atoms, 8 k-points, cell with vacuum) on 16 vCPUs, summing to 33 min.", "r²SCAN+U single point (80 atoms, 54 k-points, spin-polarised, cell with vacuum): 37 min on 32 vCPUs (Intel Xeon).", "r²SCAN+U single point with band energies, 4 runs (spin-polarised): from 9 s (20 atoms, 24 k-points, bands at 1 k-point) to 11 min (60 atoms, 25 k-points, bands at 20 k-points, cell with vacuum) on 16 vCPUs, summing to 20 min.", "HSE06 single point with band energies, 2 runs (20 atoms, 24 k-points, bands at 4 k-points, spin-polarised): 29 s to 2.5 min each on 16 vCPUs.", "PBEsol+U single point, 2 runs (20 atoms, 8 k-points, spin-polarised): 12 s each on 4 vCPUs (AMD EPYC).", "PBEsol+U search for the lowest filling of the orbitals (20 atoms, 8 k-points, spin-polarised, light settings): 97 s on 4 vCPUs (AMD EPYC).", "HSE06 single point, 2 runs (40 atoms, spin-polarised, cell with vacuum): 22 min (4 k-points) and 30 min (9 k-points) on 16 vCPUs (AMD EPYC).", "r²SCAN+U single point, with its SCF unconverged (80 atoms, 8 k-points, spin-polarised, cell with vacuum): 27 min on 16 vCPUs (AMD EPYC).", "r²SCAN+U single point, unfinished (80 atoms, 8 k-points, spin-polarised, cell with vacuum): 5.0 h on 32 vCPUs (Intel Xeon).", "HSE06 single point, unfinished (60 atoms, 6 k-points, spin-polarised, cell with vacuum): 10 h on 16 vCPUs (AMD EPYC).", "HSE06 single point, with its SCF unconverged (40 atoms, 9 k-points, spin-polarised, cell with vacuum): 9.3 min on 16 vCPUs (Intel Xeon).", "Together these used 387 vCPU-hours.", "These runs were for 5 cuts of its faces together."]}}